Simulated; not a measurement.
{"formula": "SrSe", "space_group": "Fm-3m", "property": "Bader charges", "method": {"name": "r²SCAN+rVV10, with Bader's analysis of the density", "program": "our DFT code", "known_error": "In our tests on over 100 crystals, our DFT code's and VASP's mean charges of an element differed by 0.01 e in the median, and by about 0.3 e at most, in perchlorates, where our DFT code's match a calculation with all the electrons."}, "notes": ["A Bader charge is not an oxidation state: in a salt it's usually smaller, and in an alloy it also counts how the atoms share the space.", "Our own script averages the atoms' charges, and gives any maximum of the density on a bond between two like atoms of a non-metal or metalloid to those atoms.", "The remaining notes are on the crystal's structure and ground state.", "The gap in r²SCAN+rVV10 is typically 20 to 30% too narrow, by our tests."], "values": {"mean_charges_e": {"Sr": 1.51, "Se": -1.51}, "mean_basin_volumes_Å3": {"Sr": 19.5, "Se": 41.3}}, "structure": {"cell": {"a": 6.242}, "sites": [["Sr", "4a", 0, 0, 0], ["Se", "4b", 0.5, 0.5, 0.5]], "relaxed_in": "r²SCAN+rVV10", "starting_structure": "a measured one from the Crystallography Open Database"}, "ground_state": {"method": "r²SCAN+rVV10", "program": "our DFT code", "energy_above_hull_meV_per_atom": 0, "magnetic_order": "none"}, "run_times": {"this_property": ["Our DFT code, r²SCAN+rVV10 single point with Bader charges (2 atoms, 9×9×9 k-mesh): 3 s on 4 vCPUs (Intel Xeon)."]}}